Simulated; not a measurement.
{"formula": "TaON", "space_group": "P2_1/c", "property": "core-level shift in X-ray photoemission", "of": {"line": "O 1s", "reference": "IrO₂, in space group 136"}, "method": {"name": "r²SCAN without spin–orbit coupling, with a core electron taken out of one atom in a supercell of 72 atoms, and the valence electrons relaxed (ΔSCF). Our own script subtracts the reference crystal's result", "program": "VASP 6.6.1, with our DFT code and pydefect 0.10.1 for a charged supercell's images", "known_error": "In our tests on 16 lines of oxides with a gap, 11 shifts were 0.4 to 1.5 eV above the measured ones, by 1.1 on average, and the others, which were Ti's and those of the narrow-gap Bi₂O₂Se, were up to 0.8 below them."}, "notes": ["The hole leaves the supercell charged. The screening part includes a correction of +0.28 eV for its periodic images, with the electrons' permittivity of 7.1 to 8.7 that our DFT code gives in r²SCAN.", "Counted from the valence band's top, as the known error's measurements of such crystals are too, a shift tells as much of that top as of the atom's charge. Counted from the Fermi level, as most spectra are, the line would lie higher by up to that top's real distance from the conduction band. The top is r²SCAN's, whose error differs between kinds of state, so a small shift between two crystals with unlike tops may be the functional's.", "A positive shift is a higher binding energy than the reference's. The initial-state part is from the level's depth in the ground state, and the screening part is positive where the hole is screened less well than in the reference. Satellites, vibrations and surfaces are left out.", "The level's depth is from the crystal's own cell, and the screening part from two runs of the supercell with the same settings, with the hole and without. There the hole's atom is a species of its own, and the others may have softer PAW files.", "The reference was calculated at its measured structure.", "The remaining notes are on the crystal's structure and ground state.", "The gap in r²SCAN is typically 20 to 30% too narrow, by our tests."], "caution": "The crystal's structure or ground state is in some doubt; see the notes after the results.", "structure": {"cell": {"a": 4.972, "b": 5.035, "c": 5.186, "beta": 99.64}, "sites": [["Ta", "4e", 0.207, 0.0453, 0.2839], ["O", "4e", 0.4378, 0.1742, 0.653], ["N", "4e", 0.0557, 0.744, 0.5211]], "relaxed_in": "r²SCAN", "starting_structure": "a measured one from the Crystallography Open Database"}, "values": {"binding_energy_from_the_valence_band_top_eV": 528.65, "binding_energy_shift_eV": -1.35, "initial_state_part_eV": -2.47, "screening_part_eV": 1.11, "counted_from": "the valence band's top", "reference_counted_from": "the Fermi level"}, "ground_state": {"method": "r²SCAN", "program": "our DFT code", "energy_above_hull_meV_per_atom": 0, "magnetic_order": "none"}, "notes_on_the_results": {"notes": ["The remaining notes are on the crystal's structure and ground state.", "Only estimates put some other structures of this formula higher, so one may still be lower. They rest partly on a stored DFT result in ABINIT's r²SCAN, shifted by a fit to the scale of our DFT code's r²SCAN, and partly on a structure that a learned potential relaxed, and DFT didn't."]}, "run_times": {"this_property": ["Our DFT code, r²SCAN DFPT permittivity and Born charges with their ground state (12 atoms, 144 k-points, further k-points of its own for the field's response): 12 s on 16 vCPUs (AMD EPYC).", "pydefect, image-charge correction: 2 s on 4 vCPUs (Intel Xeon).", "Its runs, timed or not, include those on its reference."]}}